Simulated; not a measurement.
{"formula": "BaGe4O9", "space_group": "P321", "property": "barrier to an ion's migration", "of": {"ion": "Ba", "charge": 2, "mechanism": "interstitial", "path": "the easiest"}, "method": {"name": "HSE06 in a supercell, on paths from nudged elastic bands in the learned potential PET-MAD", "program": "The DFT code, with UPET 0.3.1 and ASE 3.30 for the paths", "known_error": "In our tests on 21 barriers of charged defects in insulators, nearly all of them vacancies, HSE06 missed the measured one by 0.16 eV on average and was too low in 17, where r²SCAN missed by 0.13 eV."}, "notes": ["The barrier is the least energy, above the lowest form of one isolated interstitial, at which the hops that were found join into an endless path. The energy to make the interstitial, its binding to other defects, and zero-point motion are left out.", "The supercell has 84 atoms and repeats every 9.5 Å, with the crystal's lattice held. The interstitial is made by adding Ba²⁺, against a uniform background charge, so no polaron goes with it. The lattice is r²SCAN's, and HSE06's own could give another barrier. The potential has no notion of charge, so its own energies may be those of another charge.", "The potential's own figures and the hops' lengths come from structures that the learned potential PET-MAD relaxed and DFT didn't. The potential was trained on r²SCAN, and has no notion of charge.", "HSE06 samples the supercell's whole zone with one special k-point.", "Within one search, any second potential only recalculates the energies, with no atom moved, and its figures aren't given here.", "The search follows a limited number of forms and hops, and can miss a lower path.", "Fixed settings of the search for hops, unless a run says otherwise: BFGS relaxes the defect's forms to 0.015 eV/Å or for 150 steps, whichever comes first. Each hop is first relaxed halfway along, in up to 5 of the roomiest ways past the atoms in between. Only hops that may bear on a barrier, and a few more, get a band, by one of those ways. Another way gets one only if its middle lies below that band's top, so a lower way can be missed. A band starts with 5 to 9 images between its ends, and has springs of 1 eV/Å² and the improved tangent. FIRE moves it to 0.3 eV/Å or for 25 steps, and then, with its top image climbing and looser limits for the others, to 0.04 eV/Å or for 80 steps. A band that passes a resting place is split there. A top image that hasn't settled is then moved on its own, by BFGS. A hop is given up if its ends relax to other places, if over 0.12 eV/Å is left on its top image, or if an atom jumps over 2.2 Å between images. In a larger cell BFGS relaxes each form and saddle to 0.01 eV/Å or for 110 steps, with a saddle kept from moving along its unstable mode, or along its band if none is found. It counts as lost there if its fastest atom's distance to one of its 4 nearest neighbours changes by over 0.3 Å. Any band still running 120 minutes into the search is stopped, and so is any relaxation at 180 minutes.", "Fixed settings of the denser bands in PET-MAD: up to 12 hops that still have no saddle, and may decide the easiest path or the barrier that was asked for, get such bands from two starts, and keep the lower. Those have 7 to 35 images between their ends, whatever number the run has set, and springs of 5 eV/Å². FIRE moves them whole for up to 250 steps, and only then do their top images climb, by BFGS. They are given up 220 minutes into the search, and in this potential the search's other two limits on time are 180 minutes longer than usual.", "Fixed settings of DFT's correction of a hop: it takes up to 10 quasi-Newton steps, which start from the potential's force constants and move no atom over 0.2 Å. They end once the next is predicted to change the energy by under 0.02 eV, or 0.06 after the last that is allowed, and that change is added. A saddle whose first forces reach 0.15 eV/Å (rms) is also tested by a step off it, if any step is left. HSE06 takes its own such steps after the semilocal functional's, from that one's geometry and force constants wherever it has settled the cell.", "The remaining notes are on the crystal's structure and ground state.", "The gap in r²SCAN is typically 20 to 30% too narrow, by our tests."], "caution": "Some of these results are doubtful; see the notes after them.", "values": {"barrier_eV": 1.0, "path_crosses_the_crystal": "along c", "hops_calculated_in_DFT": [{"between": "form B and form B", "atoms_move_by_Å": [2.38, 2.38], "saddle_above_the_lowest_form_eV": 1.0}], "energy_above_the_lowest_form_eV": {"form A": 0.0, "form B": 0.83}, "neighbours_of_the_ion_that_moves_farthest": {"at_the_limiting_saddle": "6 O at 2.55 to 2.88 Å, 3 more O at 3.02 to 3.37 Å and 7 Ge at 3.47 to 4.00 Å", "nearest_other_atom_there": "Ba at 3.12 Å", "nearest_O_there_had_they_not_moved": "2.35 to 3.02 Å"}, "by_the_learned_potential_alone": {"barrier_without_size_correction_eV": null, "energies_along_the_limiting_hop_without_size_correction_eV": [0.68, 0.68, 0.69, 0.68, 0.68, 0.85, 0.81, 0.71, 0.68], "limiting_hop_bows_by_Å": 0.0}}, "structure": {"cell": {"a": 11.649, "c": 4.755}, "sites": [["Ba", "3e", 0.332, 0, 0], ["Ge", "1a", 0, 0, 0], ["Ge", "2d", "1/3", "2/3", 0.1011], ["Ge", "3f", 0.821, 0, 0.5], ["Ge", "6g", 0.1498, 0.6625, 0.5916], ["O", "3f", 0.5179, 0, 0.5], ["O", "6g", 0.0636, 0.1518, 0.2352], ["O", "6g", 0.1115, 0.7868, 0.6916], ["O", "6g", 0.182, 0.5885, 0.8752], ["O", "6g", 0.2502, 0.5137, 0.3256]], "relaxed_in": "r²SCAN", "starting_structure": "a calculated one from the Materials Project"}, "ground_state": {"method": "r²SCAN", "program": "dft", "energy_above_hull_meV_per_atom": 0, "magnetic_order": "none"}, "notes_on_the_results": {"notes": ["As the potential relaxes it in this supercell, without DFT, the interstitial can rest in several forms. Form A is at (0.00, 0.66, 0.00), with 8 O at 2.47 to 2.87 Å and 6 Ge at 3.03 to 3.40 Å. Form B, which is 0.68 eV higher, is at (0.00, 0.32, 0.50), with 7 O at 2.53 to 2.73 Å, 2 more O at 3.19 Å, 6 Ge at 3.36 to 3.59 Å and 2 Ba at 3.12 Å.", "The search found no way from form A onto the endless path that is as low as the path itself, whose forms lie about 0.8 eV or more above that one. That difference is part of the barrier, which therefore suits interstitials that have had time to settle among their forms. One that is already on the path moves more easily.", "The barrier isn't corrected for the strain between the defect and its periodic copies, which is often worth 0.1 eV. The potential's correction, from a cell of 252 atoms (15.0 Å), wasn't applied, since its energies shift there against each other by up to 1.08 eV, which is more than strain would explain, so the cell's size may matter more than usual. With the larger cell's energies, the potential's own barrier would go from 0.85 to 0.04 eV. No elastic band was run there, and its forms and saddles were only relaxed again, so one of them may have turned into another. By a sum over point charges, the charge's interaction with its copies makes the barrier too high by about 0.9 eV divided by the static permittivity, which wasn't calculated.", "For comparison, r²SCAN by the DFT code puts the limiting saddle 0.92 eV above the same form of the interstitial, in the same supercell, where HSE06 has 1.00.", "On the interstitial as r²SCAN had relaxed it, HSE06 found forces of 0.11 eV/Å (rms), and took 1 step, which moved atoms by up to 0.04 Å. On the saddle as r²SCAN had relaxed it, HSE06 found forces of 0.11 eV/Å (rms), and took 1 step, which moved atoms by up to 0.03 Å.", "Of 10 candidate hops, the potential has a finished band for 9. The search dropped 1 of the 10 beforehand, for lying over about 5 eV halfway or for sliding to another resting place. With no correction for the cell's size, it has the limiting hop's top at 0.85 eV. The lowest hops that this calculation left to the potential are one from form A to form B, in which 2 atoms move together, by 3.94 and 2.38 Å, with its top at 1.89 eV; one from form A to form B, of 4.56 Å, at 1.89 eV; one from form A to form A, in which 2 atoms move together, by 3.95 and 3.94 Å, at 2.16 eV.", "HSE06's barrier was sought only for the easiest path. In the semilocal functional, the easiest path takes 0.92 eV, and joining hops into one network in all three directions takes 3.31 eV, by a calculation that rests partly on structures which only the potential relaxed.", "The potential's own barrier has no value, since the interstitial's forms shift against each other by 0.95 eV between supercells of 84 and 252 atoms. Taken as they stand, its energies give 0.85 eV in this supercell."]}, "run_times": {"this_property": ["HSE06 single point, 7 runs: from 15 s (42 atoms, 3 k-points) to 56 s (85 atoms, 1 k-point, charged cell) on 16 vCPUs (AMD EPYC), summing to 5.5 min.", "r²SCAN single point, 7 runs: from 9 s (42 atoms, 3 k-points) to 31 s (85 atoms, 1 k-point, charged cell) on 4 vCPUs (AMD EPYC), summing to 3.0 min.", "The learned potential PET-MAD, relaxations and nudged elastic bands for an interstitial's hops, then single points of the smaller cell in PET-OMat (85 atoms, at least 9 paths, minima and saddles relaxed again with 253 atoms): 53 min on 16 vCPUs (AMD EPYC).", "The learned potential PET-MAD, finite-difference Hessian to precondition DFT's steps, 3 runs (85 atoms): 94 to 98 s each on 4 vCPUs (AMD EPYC), summing to 4.8 min.", "Together these used 16 vCPU-hours."]}}